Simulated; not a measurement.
{"step": "Si2H6* → SiH3SiH2* + H*", "face": "MnP-type RhSi(011)", "about": "Part of a network of reactions for the thermal atomic layer deposition of RhSi on itself. The slab was cut from the crystal at rev-vdW-DF2's lattice (a = 5.570, b = 3.107, c = 6.393 Å), and is 7.0 Å thick, with its lowest 50% of atoms held and Si outermost. In rev-vdW-DF2 it had the lowest surface energy of 38 endings of 9 low-index faces that aren't polar, each in its smallest cell, at chemical potentials midway between those of the film's equilibria with its two neighbouring solids. In rev-vdW-DF2's tests of this slab with Cl, CO and an adatom, a finer k-mesh than the energies' moved an energy of adsorption by up to 0.02 eV (1.2%), and more held layers by 0.05 eV (3.8%), where the percentages are of those energies' mean size. The film is taken to be this form of the crystal, though it may grow in another, or be amorphous.", "method": "Plane-wave PAW DFT in our DFT code. rev-vdW-DF2 made the structures and vibrations, from starts that learned potentials proposed, and r²SCAN+rVV10, optB88-vdW and RPBE are single points on those structures. optB88-vdW is close kin to rev-vdW-DF2, so their agreement shows little, and RPBE has no dispersion, so it binds large fragments too weakly. A star marks what is adsorbed. Each fragment is alone in its cell on a clean face, where a film that grows is crowded and rough. Energies are electronic, with no zero-point energy unless they say so. The slab is Rh48Si48, with its lowest 48 atoms held, in a cell of 1.58 nm² by 25 Å, with a dipole correction. Its k-mesh is 2×2 shifted for structures and 2×2 shifted for energies, which are extrapolated from a Gaussian smearing of 0.2 eV. Each energy had a search for lower electronic states. rev-vdW-DF2's also tested for a magnet, and the other methods have spin only where it found one. Wavenumbers are with the slab held still, so by the reduced mass the stretch of a bond to one of its atoms is too low, by up to about half where that atom is much the lighter. Reactants and products are each at their lowest found, and apart, from runs that aren't among those timed here. For a metal complex that any cycle doses, a whole silane, H2, O2, O3 and N2O, that is only among the forms in which it lands from the gas. Free molecules and solids were relaxed in rev-vdW-DF2 too, in cells and meshes of their own, and each method has one cutoff for them and the slab. Atoms count as bonded within 1.22 times the sum of their covalent radii plus 0.1 Å, and hollows of different stacking aren't told apart.", "search": "The learned potential PET-MAD began 18 scans and 40 guesses with the bonds half made, and refined the lowest, which it also tried at 24 other places. Another learned potential climbed from 32 copies of the lowest tops. A second search began from a low pose of Si2H6* that DFT had relaxed. DFT tried 6 of the lowest paths, and a lower one may exist. Moves between sites and conformers are taken to be faster than the step. One calculator jumped between all these structures, which is the likely cause of any warning on its trajectory's energy.", "known_errors": ["Against 15 barriers of small molecules on Ru, Rh, Ir and NiAl, derived from measurements (three are those of functionals that match molecular beams, one of them RPBE), the mean absolute error was 0.41 eV (46% of the mean size) in rev-vdW-DF2, 0.50 (55%) in r²SCAN+rVV10, 0.35 (39%) in optB88-vdW and 0.16 (18%) in RPBE. On average rev-vdW-DF2 put the 7 from the gas 0.56 eV (77%) too low, the 5 splittings on the surface 0.29 eV (31%) too low and the 3 recombinations 0.28 eV (22%) too high. In rev-vdW-DF2, 29 differences between them of over 0.2 eV (0.87 on average) were 58% off, and 86% had the right sign. So rev-vdW-DF2 missed our pass mark (0.2 eV and 25%, with differences under 50% off and 85% right in sign). RPBE met it. Trends between faces are barely tested. No measured case had a halogen, a precursor or a large ligand, or was on Mo or a silicide.", "A random 162 steps were searched again on PET-MAD alone, about three times as hard and from another seed. In rev-vdW-DF2 its top was over 0.1 eV lower (about 14% of a typical barrier) in 24, and that much higher in 11. Only 10 of the lower ones were converged saddles that lead to the products, and those were at most 0.5 eV lower.", "As a test of the program alone, VASP made r²SCAN+rVV10 single points on the same structures for 1099 steps of smaller fragments without spin. Its barriers differed from our DFT code's by a mean 0.004 eV (0.6% of their mean size), and by at most 0.03."], "outcome": "The top is a saddle that was converged on DFT's forces, with a negative curvature along its mode. DFT relaxations from its two sides gave the structures before and after it. Those could stop at 0.05 eV/Å, so either may be a shelf and no true minimum.", "top_above_the_reactants_eV": {"rev-vdW-DF2": 0.34, "r²SCAN+rVV10": 0.38, "optB88-vdW": 0.32, "RPBE": 0.35, "range": "0.06 eV, 17% of their mean size (0.06 eV without RPBE)"}, "top_above_the_free_molecule_eV": {"rev-vdW-DF2": -0.94, "r²SCAN+rVV10": -1.07, "optB88-vdW": -0.76, "RPBE": 0.11, "range": "1.18 eV, 164% of their mean size (0.31 eV without RPBE)", "signs": "differ, but only by RPBE's"}, "rates": {"about": "By transition-state theory, at kT/h over the highest in free energy of the top and the two sides, with no tunnelling, diffusion or count of equivalent paths. Where two fragments meet, a constant is per site, and is to be multiplied by both coverages. The adsorbate's atoms vibrate harmonically on a rigid slab, with imaginary modes and those under 50 cm⁻¹ raised to that, which understates the entropy of what is loosely bound.", "°C": [200, 300, 400], "forward": {"rev-vdW-DF2_zero_point_change_to_the_top_eV": -0.05, "rev-vdW-DF2_prefactor_over_the_top_at_300_°C_per_s": "1.0e+13", "log10_rate_constant_per_s": {"rev-vdW-DF2": [9.9, 10.5, 10.9], "r²SCAN+rVV10": [9.5, 10.1, 10.6], "optB88-vdW": [10.1, 10.6, 11.0], "RPBE": [9.8, 10.5, 10.9], "range": [0.6, 0.5, 0.4], "range_without_RPBE": [0.6, 0.5, 0.4]}}, "backward": {"rev-vdW-DF2_zero_point_change_to_the_top_eV": -0.06, "rev-vdW-DF2_prefactor_over_the_top_at_300_°C_per_s": "5.2e+12", "log10_rate_constant_per_s": {"rev-vdW-DF2": [2.7, 4.5, 5.7], "r²SCAN+rVV10": [1.0, 3.1, 4.5], "optB88-vdW": [2.0, 3.9, 5.2], "RPBE": [1.4, 3.5, 4.9], "range": [1.7, 1.4, 1.2], "range_without_RPBE": [1.7, 1.4, 1.2]}}, "from_the_gas": {"about": "Of an ideal gas that is trapped at every collision, and then either leaves or takes this step, on 15 sites a nm².", "collisions_per_site_and_s_at_10_Pa": [10000.0, 9300.0, 8600.0], "log10_chance_per_collision": {"rev-vdW-DF2": [0.0, 0.0, 0.0], "r²SCAN+rVV10": [0.0, 0.0, 0.0], "optB88-vdW": [0.0, 0.0, 0.0], "RPBE": [-5.9, -5.7, -5.5], "range": [5.9, 5.7, 5.5], "range_without_RPBE": [0.0, 0.0, 0.0]}}}, "in_rev-vdW-DF2": {"apart": {"Si2H6*": "Si to 2 Rh and 1 Si (×2); H to 1 Rh (×2)", "H*": "H to 1 Si", "SiH3SiH2*": "Si to 2 Rh; Si to 1 Rh and 1 Si; H to 1 Si"}, "along_the_path": {"before": {"eV_against_the_top_on_the_structures_mesh": -0.34, "parting_Si1–H3_Å": 1.72, "bonded": "Si to 2 Rh and 1 Si (×2); H to 1 Rh (×2)"}, "top": {"eV_against_the_top_on_the_structures_mesh": 0.0, "parting_Si1–H3_Å": 2.75, "bonded": "Si to 2 Rh and 1 Si; H to 1 Si; Si to 2 Rh; H to 1 Rh"}, "after": {"eV_against_the_top_on_the_structures_mesh": -0.7, "parting_Si1–H3_Å": 3.35, "bonded": "Si to 2 Rh and 1 Si; H to 1 Si; Si to 2 Rh; H to 1 Rh"}}, "at_the_top": {"bonds_to_the_slab_Å": {"Si1–Rh(s)": [2.34, 2.47], "Si1–Si(s)": [2.93], "H3–Si(s)": [1.58], "Si5–Rh(s)": [2.4, 2.52], "H7–Rh(s)": [1.82]}, "own_bonds_Å": {"Si1–H2": 1.5, "Si1–H4": 1.5, "Si1–Si5": 2.75, "Si5–H6": 1.5, "Si5–H7": 1.62, "Si5–H8": 1.51}, "bader_charge_e": 0.16, "bader_charges_e": {"Si1": 1.76, "H2": -0.64, "H3": -0.51, "H4": -0.65, "Si5": 1.96, "H6": -0.63, "H7": -0.5, "H8": -0.63}, "work_function_eV": {"clean": 4.84, "with_it": 4.7}, "d_band_centre_of_the_bonded_atoms_when_clean_eV": -2.07, "largest_move_of_a_slab_atom_Å": 0.58, "wavenumbers_cm-1": "631i 114 157 177 229 275 315 385 443 496 555 603 622 652 704 907 924 1162 1493 1662 2047 2063 2068 2084", "structure_Å": "Si1 0.00 0.00 1.53; H2 -1.20 0.75 2.03; H3 2.18 1.65 1.24; H4 0.83 -0.31 2.74; Si5 -1.88 -2.01 1.61; H6 -2.34 -3.41 1.88; H7 -3.22 -1.11 1.49; H8 -1.41 -1.50 2.96; Rh(s) -0.35 -1.72 -0.21; Rh(s) 1.17 0.75 -0.35; Si(s) 2.10 -1.48 0.12; Si(s) 3.26 1.95 0.13; Rh(s) -3.00 -0.78 -0.28"}}, "run_times": ["a search for a fragment's poses with the learned potential PET-MAD (104 atoms): 358 s on 16 vCPUs (AMD EPYC).", "a search for a step's saddles with the learned potential PET-MAD, 2 runs (104 atoms): 1,180 to 1,920 s each on 16 vCPUs (AMD EPYC).", "rev-vdW-DF2 search for a saddle and its ends in our DFT code, with the learned potential PET-MAD choosing the steps, 4 runs (104 atoms): 146 to 2,943 s each on 16 vCPUs (AMD EPYC, Intel Xeon).", "rev-vdW-DF2 relaxation of a slab in our DFT code (96 atoms): 34 s on 16 vCPUs (AMD EPYC).", "rev-vdW-DF2 single point on a slab in our DFT code, with a search for lower electronic states, 3 runs (96 to 104 atoms): 30 to 321 s each on 16 vCPUs (AMD EPYC).", "r²SCAN+rVV10 single point on a slab in our DFT code, with a search for lower electronic states, 2 runs (96 to 104 atoms): 138 to 153 s each on 16 vCPUs (AMD EPYC).", "optB88-vdW single point on a slab in our DFT code, with a search for lower electronic states, 2 runs (96 to 104 atoms): 26 to 46 s each on 16 vCPUs (AMD EPYC).", "RPBE single point on a slab in our DFT code, with a search for lower electronic states, 2 runs (96 to 104 atoms): 19 to 22 s each on 16 vCPUs (AMD EPYC).", "searches for saddles and their ends with a learned potential, and not DFT (104 atoms): 25 s on one shared H100.", "rev-vdW-DF2 relaxation of a held top in our DFT code, with the learned potential PET-MAD choosing the steps (104 atoms): 89 s on 16 vCPUs (AMD EPYC).", "rev-vdW-DF2 force constants of an adsorbate by finite differences in our DFT code, 2 runs (104 atoms): 355 to 503 s each on 16 vCPUs (AMD EPYC)."]}